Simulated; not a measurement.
{"formula": "RbBaPS4", "space_group": "Pnma", "property": "phonon spectrum", "method": {"name": "harmonic phonons by finite displacements in r²SCAN+rVV10", "program": "The DFT code for the forces and phonopy 4.13 for the interpolation, with our own scripts for the force constants and sums", "known_error": "In our tests of r²SCAN on insulators without moments, the highest optical frequency at Γ, without any longitudinal shift, was typically 1.3% from the measured one (91 crystals) and the entropy at 298 K 1.2% (62), with nine in ten within about 6 and 4%, but one soft polar mode was 30% too low."}, "notes": ["The force constants are from frozen waves at 8 distinct wavevectors, on a superlattice that is at least 13 Å across.", "The LO–TO splitting is from Born charges and ε∞ found by perturbation theory with r²SCAN.", "The optical frequencies at Γ are without the shift of the longitudinal modes.", "The sums over the modes are given whether or not the crystal survives to each temperature, and leave out anharmonicity and thermal expansion.", "An instability between the calculated wavevectors could be missed, as could a weak one to a uniform strain.", "The Debye temperature is that of a Debye spectrum with the same mean frequency, and can lie far from the usual one, which rests on the sound waves.", "The dispersion's lines are in the reciprocal axes of the conventional cell, and run from Γ up to the wave that doubles the primitive cell. A point with * is interpolated, which is least sure for the lowest branches, and can make a real mode imaginary. At ζ = 0 the longitudinal modes have their shift for that direction.", "Wavevectors q are in the reciprocal axes of the conventional cell.", "The remaining notes are on the crystal's structure and ground state.", "The gap in r²SCAN+rVV10 is typically 20 to 30% too narrow, by our tests."], "structure": {"cell": {"a": 11.433, "b": 6.711, "c": 10.051}, "sites": [["Rb", "4c", 0.0853, 0.25, 0.1558], ["Ba", "4c", 0.1496, 0.25, 0.6041], ["P", "4c", 0.3153, 0.25, 0.892], ["S", "4c", 0.4095, 0.25, 0.0658], ["S", "4c", 0.4202, 0.25, 0.7266], ["S", "8d", 0.213, 0.0018, 0.8831]], "relaxed_in": "r²SCAN+rVV10", "starting_structure": "a calculated one from the Materials Project"}, "values": {"has_imaginary_modes": false, "highest_frequency_cm-1": 589, "optical_frequencies_at_gamma_cm-1": [33, 34, 35, 36, 38, 40, 41, 49, 54, 54, 56, 65, 66, 66, 67, 70, 71, 73, 76, 83, 84, 84, 85, 89, 94, 95, 97, 98, 98, 99, 105, 106, 106, 125, 126, 129, 131, 132, 132, 136, 141, 147, 150, 153, 154, 204, 205, 207, 211, 218, 218, 219, 223, 259, 259, 259, 260, 260, 261, 261, 264, 285, 286, 292, 295, 423, 424, 425, 426, 543, 552, 553, 554, 555, 555, 555, 558, 560, 561, 570, 584], "highest_longitudinal_frequency_at_gamma_cm-1": 589, "frequencies_at_zone_boundary_cm-1": {"q = (1/2, 0, 0)": [20, 20, 28, 28, 35, 35, 38, 38, 43, 43, 51, 51, 54, 54, 61, 61, 66, 66, 72, 72, 75, 75, 77, 77, 84, 84, 91, 91, 95, 95, 103, 103, 106, 106, 108, 108, 127, 127, 131, 131, 135, 135, 136, 136, 148, 148, 160, 160, 204, 204, 209, 209, 218, 218, 222, 222, 259, 259, 259, 259, 260, 260, 264, 264, 286, 286, 294, 294, 424, 424, 426, 426, 546, 546, 552, 552, 557, 557, 559, 559, 560, 560, 586, 586], "q = (1/2, 0, 1/2)": [27, 27, 30, 30, 34, 34, 36, 36, 43, 43, 52, 52, 58, 58, 59, 59, 69, 69, 74, 74, 79, 79, 79, 79, 80, 80, 85, 85, 94, 94, 100, 100, 102, 102, 110, 110, 128, 128, 134, 134, 136, 136, 139, 139, 150, 150, 155, 155, 205, 205, 208, 208, 218, 218, 221, 221, 259, 259, 260, 260, 260, 260, 261, 261, 290, 290, 291, 291, 424, 424, 425, 425, 546, 546, 549, 549, 553, 553, 555, 555, 570, 570, 584, 584], "q = (0, 0, 1/2)": [30, 30, 32, 32, 36, 36, 38, 38, 44, 44, 49, 49, 55, 55, 59, 59, 63, 63, 68, 68, 78, 78, 79, 79, 81, 81, 94, 94, 96, 96, 98, 98, 102, 102, 114, 114, 128, 128, 134, 134, 134, 134, 135, 135, 148, 148, 160, 160, 205, 205, 208, 208, 218, 218, 221, 221, 259, 259, 260, 260, 260, 260, 262, 262, 289, 289, 292, 292, 424, 424, 425, 425, 547, 547, 553, 553, 553, 553, 556, 556, 570, 570, 582, 582], "q = (0, 1/2, 0)": [34, 34, 36, 36, 39, 39, 52, 52, 61, 61, 64, 64, 67, 67, 70, 70, 73, 73, 74, 74, 84, 84, 87, 87, 87, 87, 92, 92, 93, 93, 103, 103, 105, 105, 113, 113, 127, 127, 130, 130, 142, 142, 147, 147, 148, 148, 150, 150, 210, 210, 211, 211, 214, 214, 215, 215, 254, 254, 255, 255, 269, 269, 270, 270, 284, 284, 286, 286, 422, 422, 422, 422, 540, 540, 550, 550, 554, 554, 555, 555, 574, 574, 579, 579], "q = (0, 1/2, 1/2)": [36, 36, 37, 37, 40, 40, 51, 51, 59, 59, 60, 60, 61, 61, 71, 71, 74, 74, 80, 80, 85, 85, 86, 86, 90, 90, 92, 92, 95, 95, 103, 103, 108, 108, 110, 110, 125, 125, 131, 131, 144, 144, 147, 147, 147, 147, 149, 149, 208, 208, 213, 213, 214, 214, 215, 215, 254, 254, 255, 255, 269, 269, 269, 269, 284, 284, 286, 286, 422, 422, 422, 422, 541, 541, 547, 547, 553, 553, 554, 554, 576, 576, 579, 579], "q = (1/2, 1/2, 0)": [36, 36, 36, 36, 52, 52, 52, 52, 59, 59, 59, 59, 69, 69, 69, 69, 72, 72, 72, 72, 82, 82, 82, 82, 90, 90, 90, 90, 100, 100, 100, 100, 107, 107, 107, 107, 130, 130, 130, 130, 145, 145, 145, 145, 149, 149, 149, 149, 211, 211, 211, 211, 214, 214, 214, 214, 255, 255, 255, 255, 269, 269, 269, 269, 285, 285, 285, 285, 422, 422, 422, 422, 544, 544, 544, 544, 555, 555, 555, 555, 577, 577, 577, 577], "q = (1/2, 1/2, 1/2)": [36, 36, 36, 36, 51, 51, 51, 51, 56, 56, 56, 56, 67, 67, 67, 67, 74, 74, 74, 74, 85, 85, 85, 85, 91, 91, 91, 91, 99, 99, 99, 99, 109, 109, 109, 109, 129, 129, 129, 129, 145, 145, 145, 145, 148, 148, 148, 148, 210, 210, 210, 210, 215, 215, 215, 215, 254, 254, 254, 254, 269, 269, 269, 269, 285, 285, 285, 285, 422, 422, 422, 422, 545, 545, 545, 545, 552, 552, 552, 552, 578, 578, 578, 578]}, "dispersion_cm-1": {"(ζ, 0, 0)": {"ζ = 0": [0, 0, 0, 33, 34, 35, 36, 40, 41, 44, 49, 54, 54, 56, 65, 66, 66, 68, 70, 71, 73, 76, 83, 84, 84, 85, 89, 94, 95, 97, 98, 98, 105, 106, 106, 107, 125, 126, 131, 132, 132, 136, 138, 141, 147, 153, 154, 162, 204, 205, 207, 211, 218, 218, 222, 223, 259, 259, 259, 260, 260, 261, 261, 266, 285, 286, 294, 295, 423, 425, 425, 426, 543, 552, 553, 554, 555, 555, 557, 558, 560, 561, 584, 589], "ζ = 1/4*": [10, 15, 22, 29, 34, 34, 36, 40, 41, 44, 48, 54, 54, 58, 64, 65, 65, 67, 68, 73, 73, 76, 77, 83, 84, 84, 90, 93, 93, 98, 100, 103, 105, 105, 107, 107, 125, 129, 130, 131, 133, 136, 137, 138, 147, 152, 156, 162, 204, 205, 208, 210, 218, 218, 222, 223, 259, 259, 259, 259, 260, 261, 262, 266, 285, 286, 294, 294, 424, 424, 425, 426, 543, 549, 552, 553, 555, 557, 558, 558, 560, 561, 584, 588], "ζ = 1/2": [20, 20, 28, 28, 35, 35, 38, 38, 43, 43, 51, 51, 54, 54, 61, 61, 66, 66, 72, 72, 75, 75, 77, 77, 84, 84, 91, 91, 95, 95, 103, 103, 106, 106, 108, 108, 127, 127, 131, 131, 135, 135, 136, 136, 148, 148, 160, 160, 204, 204, 209, 209, 218, 218, 222, 222, 259, 259, 259, 259, 260, 260, 264, 264, 286, 286, 294, 294, 424, 424, 426, 426, 546, 546, 552, 552, 557, 557, 559, 559, 560, 560, 586, 586]}, "(0, ζ, 0)": {"ζ = 0": [0, 0, 0, 33, 34, 35, 36, 38, 40, 41, 49, 54, 55, 56, 65, 66, 66, 67, 70, 71, 76, 79, 83, 84, 84, 85, 94, 95, 97, 98, 98, 99, 104, 105, 106, 106, 126, 129, 131, 132, 132, 136, 139, 141, 147, 150, 153, 154, 204, 205, 209, 211, 218, 218, 219, 223, 259, 259, 259, 260, 260, 261, 264, 264, 285, 286, 292, 295, 423, 424, 425, 426, 543, 552, 553, 554, 555, 555, 558, 560, 561, 570, 583, 584], "ζ = 1/4*": [17, 26, 36, 38, 38, 39, 46, 48, 50, 50, 55, 61, 62, 64, 64, 67, 68, 71, 73, 74, 79, 80, 81, 86, 88, 91, 91, 94, 96, 98, 99, 101, 105, 105, 106, 111, 123, 130, 131, 132, 138, 138, 142, 143, 147, 149, 150, 151, 207, 208, 211, 211, 215, 216, 218, 219, 257, 257, 257, 260, 264, 264, 265, 267, 284, 285, 289, 291, 422, 423, 424, 424, 540, 547, 551, 552, 556, 557, 558, 558, 566, 572, 576, 583], "ζ = 1/2": [34, 34, 36, 36, 39, 39, 52, 52, 61, 61, 64, 64, 67, 67, 70, 70, 73, 73, 74, 74, 84, 84, 87, 87, 87, 87, 92, 92, 93, 93, 103, 103, 105, 105, 113, 113, 127, 127, 130, 130, 142, 142, 147, 147, 148, 148, 150, 150, 210, 210, 211, 211, 214, 214, 215, 215, 254, 254, 255, 255, 269, 269, 270, 270, 284, 284, 286, 286, 422, 422, 422, 422, 540, 540, 550, 550, 554, 554, 555, 555, 574, 574, 579, 579]}, "(0, 0, ζ)": {"ζ = 0": [0, 0, 0, 33, 34, 35, 36, 38, 40, 42, 49, 54, 54, 56, 65, 66, 66, 67, 71, 71, 73, 76, 84, 84, 84, 85, 89, 94, 95, 97, 98, 98, 99, 105, 106, 118, 125, 126, 129, 131, 132, 132, 136, 142, 150, 153, 154, 164, 204, 205, 207, 211, 218, 218, 219, 223, 259, 259, 260, 260, 260, 261, 261, 264, 285, 290, 292, 295, 423, 424, 425, 426, 543, 552, 553, 554, 555, 555, 555, 558, 561, 570, 581, 584], "ζ = 1/4*": [17, 18, 28, 33, 34, 36, 36, 37, 41, 43, 51, 52, 53, 55, 56, 64, 64, 68, 68, 74, 78, 78, 81, 82, 82, 83, 87, 91, 95, 96, 99, 99, 102, 104, 109, 117, 126, 128, 130, 132, 132, 133, 135, 140, 148, 152, 156, 163, 204, 206, 207, 210, 218, 218, 220, 223, 259, 259, 260, 260, 260, 260, 261, 264, 287, 291, 291, 294, 424, 425, 425, 426, 544, 551, 552, 553, 554, 554, 554, 558, 566, 570, 581, 583], "ζ = 1/2": [30, 30, 32, 32, 36, 36, 38, 38, 44, 44, 49, 49, 55, 55, 59, 59, 63, 63, 68, 68, 78, 78, 79, 79, 81, 81, 94, 94, 96, 96, 98, 98, 102, 102, 114, 114, 128, 128, 134, 134, 134, 134, 135, 135, 148, 148, 160, 160, 205, 205, 208, 208, 218, 218, 221, 221, 259, 259, 260, 260, 260, 260, 262, 262, 289, 289, 292, 292, 424, 424, 425, 425, 547, 547, 553, 553, 553, 553, 556, 556, 570, 570, 582, 582]}}, "density_of_states": {"bin_width_cm-1": 40, "percent_of_modes": [7, 19, 17, 14, 0, 10, 10, 5, 0, 0, 5, 0, 0, 9, 5]}, "mean_frequency_cm-1": 209, "mean_frequency_by_element_cm-1": {"Rb": 61, "Ba": 86, "P": 413, "S": 226}, "debye_temperature_of_the_mean_frequency_K": 402, "widest_gap_cm-1": 127, "branch_groups": [{"branches": 48, "range_cm-1": [0, 164], "kinetic_energy_percent": {"S": 45, "Rb": 25, "Ba": 24}}, {"branches": 8, "range_cm-1": [204, 223], "kinetic_energy_percent": {"S": 97}}, {"branches": 8, "range_cm-1": [254, 270], "kinetic_energy_percent": {"S": 84, "P": 16}}, {"branches": 4, "range_cm-1": [283, 295], "kinetic_energy_percent": {"S": 89, "P": 10}}, {"branches": 4, "range_cm-1": [422, 426], "kinetic_energy_percent": {"S": 100}}, {"branches": 12, "range_cm-1": [539, 589], "kinetic_energy_percent": {"P": 63, "S": 37}}], "zero_point_energy_meV_per_atom": 38.9, "vibrational_free_energy_meV_per_atom": {"50 K": 38, "100 K": 33, "200 K": 11, "298 K": -20, "600 K": -157, "1000 K": -397}, "vibrational_entropy_J_per_K_mol_atoms": {"50 K": 6.0, "100 K": 14.2, "200 K": 26.3, "298 K": 34.8, "600 K": 51.1, "1000 K": 63.5}, "isochoric_heat_capacity_J_per_K_mol_atoms": {"50 K": 8.9, "100 K": 14.8, "200 K": 19.9, "298 K": 22.1, "600 K": 24.1, "1000 K": 24.6}, "isochoric_specific_heat_at_298_K_J_per_g_K": 0.406, "mean_on_site_force_constant_N_per_m": {"Rb": 22, "Ba": 74, "P": 383, "S": 137}, "rms_displacement_along_one_axis_at_298_K_Å": {"Rb": 0.193, "Ba": 0.12, "P": 0.115, "S": 0.141}, "rms_displacement_along_one_axis_at_0_K_Å": {"Rb": 0.062, "Ba": 0.042, "P": 0.049, "S": 0.061}, "rms_displacement_by_axis_at_298_K_Å": {"Rb": {"a": 0.229, "b": 0.159, "c": 0.184}, "Ba": {"a": 0.117, "b": 0.128, "c": 0.114}, "P": {"a": 0.125, "b": 0.106, "c": 0.112}, "S": {"a": 0.149, "b": 0.139, "c": 0.134}}}, "ground_state": {"method": "r²SCAN+rVV10", "program": "dft", "energy_above_hull_meV_per_atom": 0, "magnetic_order": "none"}, "notes_on_the_results": {"notes": ["The zone's boundary is listed only where a wave doubles the cell. The softest mode there has 33% of its kinetic energy on Ba, 33% on S and 26% on Rb, and moves the atoms mostly along b."]}, "run_times": {"this_property": ["r²SCAN+rVV10 single point, 110 runs: from 13 s (28 atoms, 32 k-points) to 49 s (56 atoms, 16 k-points) on 16 vCPUs, summing to 53 min.", "r²SCAN DFPT permittivity and Born charges with their ground state (28 atoms, 24 k-points, further k-points of its own for the field's response): 83 s on 16 vCPUs (AMD EPYC).", "phonopy, phonon spectrum and thermal properties from given force constants (28 atoms): 5 s on 4 vCPUs (AMD EPYC).", "phonopy, phonon density of states from given force constants (28 atoms): 2 s on 4 vCPUs (AMD EPYC).", "phonopy, phonon dispersion from given force constants (28 atoms): 2 s on 4 vCPUs (AMD EPYC).", "Together these used 14 vCPU-hours."]}}